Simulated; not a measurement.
{"formula": "LaAuIn4", "space_group": "Cmcm", "property": "electric field gradients and quadrupole couplings", "method": {"name": "r²SCAN", "program": "dft", "known_error": "These runs use's own PAW data, which differ from the ground state's."}, "notes": ["The gradients are for atoms at rest. Vzz is the tensor's principal value of largest size. A coupling is the size of eQVzz/h, for the isotope's tabulated quadrupole moment Q (Stone, IAEA, INDC(NDS)-0833, 2021). A site's number counts its element's sites in the structure's order.", "Spin–orbit coupling is left out, which can move the gradients at and beside Au and In. In our tests it moved some heavy elements' by next to nothing, and Bi's in Bi₂Se₃ by over half."], "caution": "Some of these results are doubtful; see the notes after them.", "values": {"sites": {"La": {"Vzz_1e21_V_per_m2": 5.9, "asymmetry": 0.18, "isotope": "139La", "quadrupole_coupling_size_MHz": 29.4, "highest_NQR_line_MHz": 6.27}, "Au": {"Vzz_1e21_V_per_m2": 2.35, "asymmetry": 0.43, "Vzz_axis": "along c", "isotope": "197Au", "quadrupole_coupling_size_MHz": 31.1, "highest_NQR_line_MHz": 16.0}, "In1": {"Vzz_1e21_V_per_m2": 8.16, "asymmetry": 0.65, "isotope": "115In", "quadrupole_coupling_size_MHz": 152, "highest_NQR_line_MHz": 24.5}, "In2": {"Vzz_1e21_V_per_m2": -10.4, "asymmetry": 0.47, "isotope": "115In", "quadrupole_coupling_size_MHz": 194, "highest_NQR_line_MHz": 31.8}, "In3": {"Vzz_1e21_V_per_m2": 6.14, "asymmetry": 0.93, "isotope": "115In", "quadrupole_coupling_size_MHz": 115, "highest_NQR_line_MHz": 17.7}}}, "structure": {"cell": {"a": 4.58, "b": 17.417, "c": 7.552}, "sites": [["La", "4c", 0, 0.3845, 0.25], ["Au", "4c", 0, 0.7264, 0.25], ["In", "4a", 0, 0, 0], ["In", "4c", 0, 0.5682, 0.25], ["In", "8f", 0, 0.18, 0.0474]], "relaxed_in": "r²SCAN", "starting_structure": "a calculated one from the Alexandria database"}, "ground_state": {"method": "r²SCAN", "program": "dft", "energy_above_hull_meV_per_atom": 18, "magnetic_order": "none"}, "notes_on_the_results": {"notes": ["At Au, a coarser mesh of k-points changes the gradient by 18%.", "By Löwdin's projections in the DFT code, Au's d orbitals hold 9.59 electrons, and dxy + dx²−y² − (dxz + dyz)/2 − dz² is −0.02, with z along the axis of Vzz. These counts move charge from anions to cations, so they compare only between sites with like neighbours, and to about 0.03 electron. A positive imbalance makes Vzz more positive, but uneven p orbitals, which aren't counted, often outweigh it.", "The gradient at Au is less sure than the known error says. Those of linear gold(I) were 11 to 38% too small, and those of square-planar gold(III) up to 1.9 mm/s off, most of all where the measured one is near zero.", "At La, In1, In2 and In3, a coarser mesh of k-points may change the gradient by up to a quarter, or by 0.04 × 10²¹ V/m² where it is small.", "Where the asymmetry is near 1, Vzz's sign and axis say little.", "The remaining notes are on the crystal's structure and ground state.", "The crystal's relaxation began in space group P2_1/m with 12 atoms in the primitive cell, and ended within 0.03 Å of the higher symmetry of space group Cmcm."]}, "run_times": {"this_property": ["r²SCAN single point with electric field gradients (12 atoms, 660 k-points): 27 s on 16 vCPUs (Intel Xeon).", "r²SCAN single point with electric field gradients on a coarser k-mesh as a check (12 atoms, 330 k-points): 91 s on 4 vCPUs (Intel Xeon).", "r²SCAN single point (12 atoms, 330 k-points): 24 s on 16 vCPUs (AMD EPYC).", "Together these used 20 vCPU-minutes."]}}